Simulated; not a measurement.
{"formula": "Rb2KUBr6", "space_group": "C2/m", "property": "refractive index and optical absorption", "method": {"name": "r²SCAN+U by independent particles, moved to HSE06's gap, without excitons, local fields, phonons or spin–orbit coupling", "program": "dft", "known_error": "We have no test on magnets, and in our tests on 54 other crystals with direct gaps over 1.2 eV, it missed the refractive index measured below the gap by 3% on average."}, "notes": ["In a magnet one shift for all transitions is crude, and those within an ion's own shell, which colour many such crystals, are missing. With uranium, spin–orbit coupling could lower the edge by anything from almost nothing to about 1.2 eV, and no value from this spectrum is corrected for that. If p, d or f levels of uranium form a band edge, spin–orbit coupling mixes them, which can brighten a weak or forbidden transition, though not one that parity forbids, and can shrink the spread between polarisations. r²SCAN+U misplaces the f levels of uranium, so the transitions from or to them are unreliable.", "Spin–orbit coupling, which is left out, splits a partly filled f shell, and may change the gap and this spectrum markedly.", "The onsets share the error of HSE06's gap. We have no test on such magnets, and in our tests on four magnetic dioxides of actinides HSE06 missed the measured gap by 0.3 eV on average.", "The remaining notes are on the crystal's structure and ground state.", "The ground state's moments on uranium are the spins alone, without the orbital moments that spin–orbit coupling brings. The real moments on uranium, and their order, may be quite different, or they may vanish.", "In our tests on UO₂, CeO₂ and CeF₃, the gap in r²SCAN+U was about 1 to 3 eV too narrow (against the measured gaps in Chen and Kaltsoyannis, J. Phys. Chem. C 126, 11426, 2022; Lukens et al., Chemical Science, 2023; and Itoh et al., Journal of Luminescence, 2009).", "With spin–orbit coupling a gap in r²SCAN+U is usually too narrow, so it needn't be nearer the real one than the gap without.", "r²SCAN+U can choose the wrong magnetic order, or give one to a crystal that really has none."], "caution": "The crystal's structure or ground state is in some doubt; see the notes after the results.", "values": {"refractive_index_at_long_wavelengths": 1.69, "electronic_permittivity": 2.86, "refractive_index_at_589_nm": 1.73, "refractive_index_at_589_nm_by_polarisation": {"along b": 1.73, "at 50° from c": 1.73, "at 16° from a": 1.74}, "birefringence_at_long_wavelengths": 0.013, "birefringence_at_589_nm": 0.019, "abbe_number": 18, "onset_of_direct_absorption_at_1_per_μm_eV": 3.18, "onset_above_band_gap_eV": 0.31, "onset_of_direct_absorption_at_10_per_μm_eV": 3.36, "direct_absorption_at_589_nm_per_μm": 0, "efficiency_of_an_ideal_solar_cell_0.5_μm_thick_by_direct_absorption_percent": 2.6}, "structure": {"cell": {"a": 14.216, "b": 8.269, "c": 8.416, "beta": 124.28}, "sites": [["Rb", "4i", 0.2477, 0, 0.7249], ["K", "2a", 0, 0, 0], ["U", "2d", 0, 0.5, 0.5], ["Br", "4i", 0.2676, 0, 0.1533], ["Br", "8j", 0.0692, 0.2556, 0.3347]], "relaxed_in": "r²SCAN+U (U = 1 eV on uranium)", "starting_structure": "a calculated one from the Alexandria database"}, "ground_state": {"method": "r²SCAN+U", "program": "dft", "energy_above_hull_meV_per_atom": 36, "magnetic_order": "ferromagnetic", "kind_of_order_is_decided_in_this_method": false}, "notes_on_the_results": {"notes": ["Every transition is moved up by 0.50 eV, which makes the least direct gap 2.87 eV, as in HSE06. That is also its band gap.", "The transition across r²SCAN+U's least direct gap, at Γ, is weak: its Kane energy 2|p|²/m is 0.11 eV, as a mean over polarisations. The first transition at that point whose mean Kane energy is 1 eV or more lies 2.74 eV higher.", "Direct absorption that is under 1 per μm, but can still matter in a thick piece, begins at the least direct gap of 2.87 eV.", "Some polarisation reaches 1 per μm at 3.12 eV, and at 3.26 eV all of them do, a spread of 0.14 eV. The first polarisation lies at 13° from c and the last nearly perpendicular to the bc plane, 87° apart.", "Up to 10 eV, the mean ε₂, smoothed by 0.1 eV, has peaks of 1.2 at 3.4 eV, 3.3 at 6.7 eV and 4.0 at 8.8 eV.", "Sunlight (AM1.5G) offers 2.6 mA/cm² above the band gap of 2.87 eV, of which a film 500 nm thick on a mirror, with no reflection at its front, absorbs 1.1. With only the radiative loss of a perfect absorber with that gap, a film's efficiency would be 2.6%.", "The remaining notes are on the crystal's structure and ground state.", "The magnetic order is undecided, since the lowest states are too close to rank with confidence. The spins lie 8.2 Å or more apart and hardly couple, so they would be paramagnetic at all but the lowest temperatures."]}, "run_times": {"this_property": ["HSE06 single point with band energies, 2 runs (10 atoms, 16 k-points, bands at 4 k-points, spin-polarised): 2.8 to 4.6 min each on 16 vCPUs (Intel Xeon).", "PBEsol+U single point, 2 runs (10 atoms, 6 k-points, spin-polarised): 11 to 31 s each on 4 vCPUs (Intel Xeon).", "PBEsol+U search for the lowest filling of the orbitals (10 atoms, 6 k-points, spin-polarised, light settings): 17 s on 4 vCPUs (Intel Xeon).", "r²SCAN+U single point with independent-particle optics, 2 runs (10 atoms, 120 k-points, spin-polarised): 63 s (1 k-point for the optics, 35 empty bands) and 7.4 min (81 empty bands, k·p interpolation between the k-points) on 16 vCPUs (Intel Xeon).", "Together these used 4.3 vCPU-hours."]}}